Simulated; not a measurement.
{"formula": "KNaSe5", "space_group": "Cm", "property": "refractive index and optical absorption", "method": {"name": "r²SCAN+rVV10 by independent particles, moved to HSE06's gap, without excitons, local fields, phonons or spin–orbit coupling", "program": "dft", "known_error": "In our tests on 54 crystals with direct gaps over 1.2 eV, it missed the refractive index measured below the gap by 3% on average, while Abbe numbers were about a quarter too high, and absorption near the edge was often only half the measured."}, "notes": ["The onsets share the error of HSE06's gap. In our tests on 150 semiconductors to which it gave 1 to 4 eV, HSE06 missed the measured gap by 0.3 eV on average, and was up to about 1 eV too narrow in ionic ones.", "Coordinates of k are in the reciprocal axes of the conventional cell."], "caution": "Some of these results are doubtful; see the notes after them.", "structure": {"cell": {"a": 9.98, "b": 8.106, "c": 5.072, "beta": 114.55}, "sites": [["K", "2a", 0, 0, 0], ["Na", "2a", 0.3866, 0, 0.7474], ["Se", "2a", 0.6835, 0, 0.349], ["Se", "4b", 0.0927, 0.2677, 0.5971], ["Se", "4b", 0.2696, 0.2535, 0.0845]], "relaxed_in": "r²SCAN+rVV10", "starting_structure": "a calculated one from the Open Quantum Materials Database"}, "values": {"refractive_index_at_long_wavelengths": 3.07, "electronic_permittivity": 9.45, "refractive_index_at_589_nm": 3.97, "refractive_index_at_589_nm_by_polarisation": {"nearly perpendicular to the bc plane": 3.21, "along b": 4.26, "at 4° from c": 4.46}, "birefringence_at_long_wavelengths": 0.607, "birefringence_at_589_nm": 1.248, "abbe_number": null, "onset_of_direct_absorption_at_1_per_μm_eV": 1.68, "onset_above_band_gap_eV": 0.47, "onset_of_direct_absorption_at_10_per_μm_eV": 1.96, "direct_absorption_at_589_nm_per_μm": 17, "efficiency_of_an_ideal_solar_cell_0.5_μm_thick_by_direct_absorption_percent": 19.3}, "ground_state": {"method": "r²SCAN+rVV10", "program": "dft", "energy_above_hull_meV_per_atom": 26, "magnetic_order": "none"}, "notes_on_the_results": {"notes": ["Every transition is moved up by 0.50 eV, which makes the least direct gap 1.55 eV, as in HSE06. The band gap in HSE06 is 1.21 eV, and without phonons nothing is absorbed between the two.", "The transition across r²SCAN+rVV10's least direct gap, at the zone-boundary point k = (0, 0, 0.5), is weak: its Kane energy 2|p|²/m is 0.03 eV, as a mean over polarisations. The first transition at that point whose mean Kane energy is 1 eV or more lies 0.97 eV higher.", "The polarisations' onsets lie close together: their spread, from where one reaches 1 per μm to where all do, is 0.04 eV.", "Up to 9 eV, the mean ε₂, smoothed by 0.1 eV, has peaks of 17 at 2.7 eV and 6.9 at 4.6 eV.", "Light of 589 nm lies above the direct gap, so the index there is the real part of a complex one, which we haven't tested and which can change fast with the wavelength. The mean index rises by 0.4211 from 656 to 486 nm, for an Abbe number of 7.1, which doesn't count, since the crystal absorbs at or near those wavelengths.", "Sunlight (AM1.5G) offers 39.5 mA/cm² above the band gap of 1.21 eV, of which a film 500 nm thick on a mirror, with no reflection at its front, absorbs 23.3 by direct transitions. With only the radiative loss of a perfect absorber with that gap, a film's efficiency would be 19.3%. With so indirect a gap a real film also absorbs with a phonon's help, as silicon does, and could be far more efficient.", "The remaining notes are on the crystal's structure and ground state.", "At its size, the gap in r²SCAN+rVV10 is typically 20 to 40% too narrow, by our tests, and can be under half the real one."]}, "run_times": {"this_property": ["HSE06 single point with band energies (7 atoms, 90 k-points, bands at 5 k-points): 28 s on 16 vCPUs (Intel Xeon).", "r²SCAN+rVV10 single point with independent-particle optics (7 atoms, 180 k-points, 90-point k-mesh for the optics, 84 bands, k·p interpolation between the k-points): 64 s on 4 vCPUs (Intel Xeon).", "r²SCAN+rVV10 single point with independent-particle optics (7 atoms, 180 k-points, 1 k-point for the optics, 12 empty bands): 53 s on 4 vCPUs (Intel Xeon).", "Together these used 15 vCPU-minutes."]}}